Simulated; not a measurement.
{"formula": "SrCuSi4O10", "space_group": "P4/ncc", "property": "infrared spectrum", "method": {"name": "r²SCAN, from the harmonic vibrations at Γ and the Born charges, with those charges from Berry phases, and with the electronic permittivity in HSE06", "program": "dft", "known_error": "In our tests of r²SCAN on 200 measured infrared and Raman lines of 41 crystals, half of the frequencies were within 1.6% and nine in ten within 7%, soft ones worst, but no intensity was compared with a measurement; none of those tests was on a magnet."}, "notes": ["In our tests HSE06's electronic permittivity was 5% below the measured one in MnO, and 7 to 25% below PBEsol+U's in four oxides.", "By symmetry, the optical modes are 11A1g + 12B1g + 11B2g + 25Eg, seen in Raman spectra alone; 12A2u + 24Eu, seen in infrared spectra alone; and 12A1u + 12A2g + 11B1u + 10B2u, seen in neither.", "Only a few kinds of bond are examined in naming a mode's motion, so it may also stretch others.", "The lines are at their harmonic, transverse frequencies. Stability away from Γ wasn't calculated. Intensities are areas, averaged over directions and for a mole of the formula as it's written. A relative one has the largest as 100, and is null where symmetry forbids the line. Brackets give the direction of the field that is absorbed. Only the main shares of the kinetic energy are given.", "The remaining notes are on the crystal's structure and ground state.", "r²SCAN can choose the wrong magnetic order, or give one to a crystal that really has none."], "caution": "Some of these results are doubtful; see the notes after them.", "structure": {"origin_choice": 2, "cell": {"a": 7.378, "c": 15.669}, "sites": [["Sr", "4b", 0.75, 0.25, 0], ["Cu", "4c", 0.25, 0.25, 0.0887], ["Si", "16g", 0.008, 0.069, 0.3495], ["O", "8f", 0.5341, 0.4659, 0.25], ["O", "16g", -0.0013, 0.2132, 0.8695], ["O", "16g", 0.0158, 0.1356, 0.0863]], "relaxed_in": "r²SCAN", "starting_structure": "a measured one from the Crystallography Open Database"}, "values": {"infrared_active_lines": 36, "strongest_line_cm-1": 1000, "its_intensity_km_per_mol": 2456, "total_intensity_km_per_mol": 12031, "highest_polar_longitudinal_frequency_cm-1": 1294, "lines": [{"frequency_cm-1": 40, "symmetry": "Eg", "relative_intensity": null, "raman_active": true, "kinetic_energy": "O 48%, Si 29%"}, {"frequency_cm-1": 56, "symmetry": "Eu (⊥ c)", "relative_intensity": 0, "raman_active": false, "kinetic_energy": "O 59%, Sr 22%, Si 18%"}, {"frequency_cm-1": 57, "symmetry": "A2u (∥ c)", "relative_intensity": 0, "raman_active": false, "kinetic_energy": "O 78%"}, {"frequency_cm-1": 60, "symmetry": "B1g", "relative_intensity": null, "raman_active": true, "kinetic_energy": "O 68%, Sr 18%"}, {"frequency_cm-1": 62, "symmetry": "B2g", "relative_intensity": null, "raman_active": true, "kinetic_energy": "O 97%"}, {"frequency_cm-1": 63, "symmetry": "B1u", "relative_intensity": null, "raman_active": false, "kinetic_energy": "O 87%"}, {"frequency_cm-1": 68, "symmetry": "B2u", "relative_intensity": null, "raman_active": false, "kinetic_energy": "O 100%"}, {"frequency_cm-1": 74, "symmetry": "Eg", "relative_intensity": null, "raman_active": true, "kinetic_energy": "O 53%, Si 23%, Sr 23%"}, {"frequency_cm-1": 76, "symmetry": "A2g", "relative_intensity": null, "raman_active": false, "kinetic_energy": "O 72%, Cu 23%"}, {"frequency_cm-1": 80, "symmetry": "Eu (⊥ c)", "relative_intensity": 0, "raman_active": false, "kinetic_energy": "Sr 33%, O 32%, Cu 18%"}, {"frequency_cm-1": 89, "symmetry": "Eu (⊥ c)", "relative_intensity": 0, "raman_active": false, "kinetic_energy": "O 91%"}, {"frequency_cm-1": 94, "symmetry": "A2g", "relative_intensity": null, "raman_active": false, "kinetic_energy": "O 52%, Si 31%, Cu 17%"}, {"frequency_cm-1": 94, "symmetry": "Eg", "relative_intensity": null, "raman_active": true, "kinetic_energy": "O 56%, Sr 29%"}, {"frequency_cm-1": 101, "symmetry": "Eg", "relative_intensity": null, "raman_active": true, "kinetic_energy": "O 58%, Cu 18%"}, {"frequency_cm-1": 119, "symmetry": "A1u", "relative_intensity": null, "raman_active": false, "kinetic_energy": "O 48%, Cu 23%, Si 20%"}, {"frequency_cm-1": 124, "symmetry": "B1g", "relative_intensity": null, "raman_active": true, "kinetic_energy": "O 77%, Sr 17%"}, {"frequency_cm-1": 124, "symmetry": "B2g", "relative_intensity": null, "raman_active": true, "kinetic_energy": "O 51%, Sr 41%"}, {"frequency_cm-1": 129, "symmetry": "Eg", "relative_intensity": null, "raman_active": true, "kinetic_energy": "Sr 79%"}, {"frequency_cm-1": 130, "symmetry": "B1u", "relative_intensity": null, "raman_active": false, "kinetic_energy": "O 89%"}, {"frequency_cm-1": 132, "symmetry": "A1g", "relative_intensity": null, "raman_active": true, "kinetic_energy": "Cu 53%, O 34%"}, {"frequency_cm-1": 133, "symmetry": "Eu (⊥ c)", "relative_intensity": 6, "raman_active": false, "kinetic_energy": "Sr 76%"}, {"frequency_cm-1": 134, "symmetry": "B2u", "relative_intensity": null, "raman_active": false, "kinetic_energy": "O 90%"}, {"frequency_cm-1": 141, "symmetry": "A1u", "relative_intensity": null, "raman_active": false, "kinetic_energy": "Cu 57%, Sr 24%"}, {"frequency_cm-1": 147, "symmetry": "B2g", "relative_intensity": null, "raman_active": true, "kinetic_energy": "Sr 54%, O 43%"}, {"frequency_cm-1": 153, "symmetry": "A2u (∥ c)", "relative_intensity": 4, "raman_active": false, "kinetic_energy": "Sr 56%, O 29%"}, {"frequency_cm-1": 154, "symmetry": "B1g", "relative_intensity": null, "raman_active": true, "kinetic_energy": "Sr 61%, O 32%"}, {"frequency_cm-1": 156, "symmetry": "A1g", "relative_intensity": null, "raman_active": true, "kinetic_energy": "Cu 40%, O 40%, Si 20%"}, {"frequency_cm-1": 156, "symmetry": "Eg", "relative_intensity": null, "raman_active": true, "kinetic_energy": "O 36%, Sr 36%, Cu 16%"}, {"frequency_cm-1": 161, "symmetry": "Eu (⊥ c)", "relative_intensity": 0, "raman_active": false, "kinetic_energy": "Sr 44%, O 30%, Cu 15%"}, {"frequency_cm-1": 180, "symmetry": "A1u", "relative_intensity": null, "raman_active": false, "kinetic_energy": "Sr 60%, O 22%"}, {"frequency_cm-1": 181, "symmetry": "A2u (∥ c)", "relative_intensity": 1, "raman_active": false, "kinetic_energy": "Cu 59%, O 30%"}, {"frequency_cm-1": 183, "symmetry": "A2g", "relative_intensity": null, "raman_active": false, "kinetic_energy": "Cu 59%, O 28%"}, {"frequency_cm-1": 217, "symmetry": "B1u", "relative_intensity": null, "raman_active": false, "kinetic_energy": "O 56%, Si 44%"}, {"frequency_cm-1": 220, "symmetry": "A2g", "relative_intensity": null, "raman_active": false, "kinetic_energy": "O 73%, Si 26%"}, {"frequency_cm-1": 223, "symmetry": "B1g", "relative_intensity": null, "raman_active": true, "kinetic_energy": "O 51%, Si 47%"}, {"frequency_cm-1": 227, "symmetry": "A1u", "relative_intensity": null, "raman_active": false, "kinetic_energy": "O 91%"}, {"frequency_cm-1": 233, "symmetry": "Eu (⊥ c)", "relative_intensity": 2, "raman_active": false, "kinetic_energy": "O 50%, Cu 34%, Si 16%"}, {"frequency_cm-1": 234, "symmetry": "Eg", "relative_intensity": null, "raman_active": true, "kinetic_energy": "O 43%, Cu 41%, Si 16%"}, {"frequency_cm-1": 235, "symmetry": "A2u (∥ c)", "relative_intensity": 2, "raman_active": false, "kinetic_energy": "O 60%, Sr 21%, Si 17%"}, {"frequency_cm-1": 237, "symmetry": "A1g", "relative_intensity": null, "raman_active": true, "kinetic_energy": "O 95%"}, {"frequency_cm-1": 251, "symmetry": "Eu (⊥ c)", "relative_intensity": 0, "raman_active": false, "kinetic_energy": "O 50%, Cu 38%"}, {"frequency_cm-1": 254, "symmetry": "Eg", "relative_intensity": null, "raman_active": true, "kinetic_energy": "O 54%, Cu 33%"}, {"frequency_cm-1": 281, "symmetry": "B2u", "relative_intensity": null, "raman_active": false, "kinetic_energy": "O 95%"}, {"frequency_cm-1": 281, "symmetry": "Eu (⊥ c)", "relative_intensity": 3, "raman_active": false, "kinetic_energy": "O 70%, Cu 26%"}, {"frequency_cm-1": 292, "symmetry": "Eg", "relative_intensity": null, "raman_active": true, "kinetic_energy": "O 90%"}, {"frequency_cm-1": 292, "symmetry": "Eu (⊥ c)", "relative_intensity": 0, "raman_active": false, "kinetic_energy": "O 92%"}, {"frequency_cm-1": 302, "symmetry": "Eg", "relative_intensity": null, "raman_active": true, "kinetic_energy": "O 79%, Cu 16%"}, {"frequency_cm-1": 306, "symmetry": "B2g", "relative_intensity": null, "raman_active": true, "kinetic_energy": "O 94%"}, {"frequency_cm-1": 319, "symmetry": "Eu (⊥ c)", "relative_intensity": 1, "raman_active": false, "kinetic_energy": "O 86%"}, {"frequency_cm-1": 323, "symmetry": "B1u", "relative_intensity": null, "raman_active": false, "kinetic_energy": "O 97%"}, {"frequency_cm-1": 325, "symmetry": "B1g", "relative_intensity": null, "raman_active": true, "kinetic_energy": "O 96%"}, {"frequency_cm-1": 325, "symmetry": "Eg", "relative_intensity": null, "raman_active": true, "kinetic_energy": "O 87%"}, {"frequency_cm-1": 325, "symmetry": "B2u", "relative_intensity": null, "raman_active": false, "kinetic_energy": "Si 63%, O 37%"}, {"frequency_cm-1": 328, "symmetry": "B2g", "relative_intensity": null, "raman_active": true, "kinetic_energy": "Si 63%, O 37%"}, {"frequency_cm-1": 337, "symmetry": "Eu (⊥ c)", "relative_intensity": 0, "raman_active": false, "kinetic_energy": "O 81%"}, {"frequency_cm-1": 342, "symmetry": "A2u (∥ c)", "relative_intensity": 2, "raman_active": false, "kinetic_energy": "O 50%, Si 49%"}, {"frequency_cm-1": 344, "symmetry": "Eg", "relative_intensity": null, "raman_active": true, "kinetic_energy": "O 82%"}, {"frequency_cm-1": 350, "symmetry": "A1g", "relative_intensity": null, "raman_active": true, "kinetic_energy": "O 89%"}, {"frequency_cm-1": 350, "symmetry": "A2g", "relative_intensity": null, "raman_active": false, "kinetic_energy": "O 55%, Si 44%"}, {"frequency_cm-1": 352, "symmetry": "A1u", "relative_intensity": null, "raman_active": false, "kinetic_energy": "O 89%"}, {"frequency_cm-1": 372, "symmetry": "A1g", "relative_intensity": null, "raman_active": true, "kinetic_energy": "O 65%, Si 34%"}, {"frequency_cm-1": 373, "symmetry": "B1g", "relative_intensity": null, "raman_active": true, "kinetic_energy": "O 73%, Si 27%"}, {"frequency_cm-1": 374, "symmetry": "A1u", "relative_intensity": null, "raman_active": false, "kinetic_energy": "O 60%, Si 36%"}, {"frequency_cm-1": 374, "symmetry": "B1u", "relative_intensity": null, "raman_active": false, "kinetic_energy": "O 73%, Si 27%"}, {"frequency_cm-1": 380, "symmetry": "B1u", "relative_intensity": null, "raman_active": false, "kinetic_energy": "O 58%, Si 42%"}, {"frequency_cm-1": 391, "symmetry": "B1g", "relative_intensity": null, "raman_active": true, "kinetic_energy": "O 69%, Si 30%"}, {"frequency_cm-1": 400, "symmetry": "Eg", "relative_intensity": null, "raman_active": true, "kinetic_energy": "O 75%, Si 17%"}, {"frequency_cm-1": 401, "symmetry": "Eu (⊥ c)", "relative_intensity": 5, "raman_active": false, "kinetic_energy": "O 75%, Si 17%"}, {"frequency_cm-1": 412, "symmetry": "B2u", "relative_intensity": null, "raman_active": false, "kinetic_energy": "O 98%"}, {"frequency_cm-1": 414, "symmetry": "B2g", "relative_intensity": null, "raman_active": true, "kinetic_energy": "O 98%"}, {"frequency_cm-1": 418, "symmetry": "A2u (∥ c)", "relative_intensity": 1, "raman_active": false, "kinetic_energy": "O 89%"}, {"frequency_cm-1": 420, "symmetry": "A2g", "relative_intensity": null, "raman_active": false, "kinetic_energy": "O 90%"}, {"frequency_cm-1": 420, "symmetry": "Eu (⊥ c)", "relative_intensity": 29, "raman_active": false, "kinetic_energy": "O 65%, Si 32%"}, {"frequency_cm-1": 422, "symmetry": "A1u", "relative_intensity": null, "raman_active": false, "kinetic_energy": "O 69%, Si 29%"}, {"frequency_cm-1": 422, "symmetry": "A1g", "relative_intensity": null, "raman_active": true, "kinetic_energy": "O 69%, Si 31%"}, {"frequency_cm-1": 424, "symmetry": "B2g", "relative_intensity": null, "raman_active": true, "kinetic_energy": "O 94%"}, {"frequency_cm-1": 424, "symmetry": "Eg", "relative_intensity": null, "raman_active": true, "kinetic_energy": "O 65%, Si 32%"}, {"frequency_cm-1": 431, "symmetry": "Eg", "relative_intensity": null, "raman_active": true, "kinetic_energy": "O 86%"}, {"frequency_cm-1": 431, "symmetry": "Eu (⊥ c)", "relative_intensity": 0, "raman_active": false, "kinetic_energy": "O 86%"}, {"frequency_cm-1": 444, "symmetry": "B2u", "relative_intensity": null, "raman_active": false, "kinetic_energy": "O 90%"}, {"frequency_cm-1": 453, "symmetry": "B1g", "relative_intensity": null, "raman_active": true, "kinetic_energy": "O 78%, Si 22%"}, {"frequency_cm-1": 464, "symmetry": "B1u", "relative_intensity": null, "raman_active": false, "kinetic_energy": "O 80%, Si 20%"}, {"frequency_cm-1": 469, "symmetry": "A1g", "relative_intensity": null, "raman_active": true, "kinetic_energy": "O 91%"}, {"frequency_cm-1": 472, "symmetry": "Eu (⊥ c)", "relative_intensity": 30, "raman_active": false, "kinetic_energy": "O 68%, Si 27%"}, {"frequency_cm-1": 473, "symmetry": "Eg", "relative_intensity": null, "raman_active": true, "kinetic_energy": "O 67%, Si 28%"}, {"frequency_cm-1": 475, "symmetry": "A1u", "relative_intensity": null, "raman_active": false, "kinetic_energy": "O 91%"}, {"frequency_cm-1": 490, "symmetry": "A2g", "relative_intensity": null, "raman_active": false, "kinetic_energy": "O 91%"}, {"frequency_cm-1": 493, "symmetry": "A2u (∥ c)", "relative_intensity": 0, "raman_active": false, "kinetic_energy": "O 91%"}, {"frequency_cm-1": 517, "symmetry": "Eu (⊥ c)", "relative_intensity": 9, "raman_active": false, "kinetic_energy": "O 62%, Si 27%"}, {"frequency_cm-1": 528, "symmetry": "Eg", "relative_intensity": null, "raman_active": true, "kinetic_energy": "O 62%, Si 26%"}, {"frequency_cm-1": 543, "symmetry": "A2u (∥ c)", "relative_intensity": 29, "raman_active": false, "kinetic_energy": "O 74%, Si 26%"}, {"frequency_cm-1": 556, "symmetry": "A1u", "relative_intensity": null, "raman_active": false, "kinetic_energy": "O 60%, Si 39%"}, {"frequency_cm-1": 561, "symmetry": "A1g", "relative_intensity": null, "raman_active": true, "kinetic_energy": "O 61%, Si 39%"}, {"frequency_cm-1": 568, "symmetry": "A2g", "relative_intensity": null, "raman_active": false, "kinetic_energy": "O 56%, Si 44%"}, {"frequency_cm-1": 575, "symmetry": "A2u (∥ c)", "relative_intensity": 10, "raman_active": false, "kinetic_energy": "Si 61%, O 39%"}, {"frequency_cm-1": 591, "symmetry": "Eu (⊥ c)", "relative_intensity": 0, "raman_active": false, "kinetic_energy": "Si 57%, O 38%"}, {"frequency_cm-1": 593, "symmetry": "Eg", "relative_intensity": null, "raman_active": true, "kinetic_energy": "Si 57%, O 38%"}, {"frequency_cm-1": 614, "symmetry": "A2g", "relative_intensity": null, "raman_active": false, "kinetic_energy": "O 66%, Si 34%"}, {"frequency_cm-1": 651, "symmetry": "B2u", "relative_intensity": null, "raman_active": false, "kinetic_energy": "Si 76%, O 24%"}, {"frequency_cm-1": 653, "symmetry": "B2g", "relative_intensity": null, "raman_active": true, "kinetic_energy": "Si 75%, O 25%"}, {"frequency_cm-1": 655, "symmetry": "Eu (⊥ c)", "relative_intensity": 25, "raman_active": false, "kinetic_energy": "Si 69%, O 30%"}, {"frequency_cm-1": 656, "symmetry": "Eg", "relative_intensity": null, "raman_active": true, "kinetic_energy": "Si 69%, O 30%"}, {"frequency_cm-1": 752, "symmetry": "Eu (⊥ c)", "relative_intensity": 2, "raman_active": false, "kinetic_energy": "Si 88%"}, {"frequency_cm-1": 753, "symmetry": "Eg", "relative_intensity": null, "raman_active": true, "kinetic_energy": "Si 87%"}, {"frequency_cm-1": 756, "symmetry": "B1g", "relative_intensity": null, "raman_active": true, "kinetic_energy": "Si 83%, O 17%", "motion": "stretches Si–O"}, {"frequency_cm-1": 767, "symmetry": "B1u", "relative_intensity": null, "raman_active": false, "kinetic_energy": "Si 79%, O 21%", "motion": "stretches Si–O"}, {"frequency_cm-1": 767, "symmetry": "B2g", "relative_intensity": null, "raman_active": true, "kinetic_energy": "Si 81%, O 18%", "motion": "stretches Si–O"}, {"frequency_cm-1": 778, "symmetry": "B2u", "relative_intensity": null, "raman_active": false, "kinetic_energy": "Si 78%, O 22%", "motion": "stretches Si–O"}, {"frequency_cm-1": 782, "symmetry": "A1g", "relative_intensity": null, "raman_active": true, "kinetic_energy": "Si 82%, O 18%"}, {"frequency_cm-1": 792, "symmetry": "A1u", "relative_intensity": null, "raman_active": false, "kinetic_energy": "Si 83%, O 17%"}, {"frequency_cm-1": 972, "symmetry": "B1g", "relative_intensity": null, "raman_active": true, "kinetic_energy": "O 71%, Si 29%", "motion": "stretches Si–O"}, {"frequency_cm-1": 974, "symmetry": "B1u", "relative_intensity": null, "raman_active": false, "kinetic_energy": "O 71%, Si 29%", "motion": "stretches Si–O"}, {"frequency_cm-1": 994, "symmetry": "B2g", "relative_intensity": null, "raman_active": true, "kinetic_energy": "O 59%, Si 41%", "motion": "stretches Si–O"}, {"frequency_cm-1": 996, "symmetry": "B2u", "relative_intensity": null, "raman_active": false, "kinetic_energy": "O 59%, Si 41%", "motion": "stretches Si–O"}, {"frequency_cm-1": 1000, "symmetry": "Eg", "relative_intensity": null, "raman_active": true, "kinetic_energy": "O 64%, Si 36%", "motion": "stretches Si–O"}, {"frequency_cm-1": 1000, "symmetry": "Eu (⊥ c)", "relative_intensity": 100, "raman_active": false, "kinetic_energy": "O 64%, Si 36%", "motion": "stretches Si–O"}, {"frequency_cm-1": 1009, "symmetry": "Eu (⊥ c)", "relative_intensity": 22, "raman_active": false, "kinetic_energy": "O 63%, Si 37%", "motion": "stretches Si–O"}, {"frequency_cm-1": 1010, "symmetry": "Eg", "relative_intensity": null, "raman_active": true, "kinetic_energy": "O 62%, Si 38%", "motion": "stretches Si–O"}, {"frequency_cm-1": 1019, "symmetry": "A2u (∥ c)", "relative_intensity": 3, "raman_active": false, "kinetic_energy": "O 78%, Si 22%", "motion": "stretches Si–O"}, {"frequency_cm-1": 1019, "symmetry": "A2g", "relative_intensity": null, "raman_active": false, "kinetic_energy": "O 78%, Si 22%", "motion": "stretches Si–O"}, {"frequency_cm-1": 1021, "symmetry": "A1g", "relative_intensity": null, "raman_active": true, "kinetic_energy": "O 78%, Si 22%", "motion": "stretches Si–O"}, {"frequency_cm-1": 1022, "symmetry": "A1u", "relative_intensity": null, "raman_active": false, "kinetic_energy": "O 79%, Si 21%", "motion": "stretches Si–O"}, {"frequency_cm-1": 1055, "symmetry": "Eg", "relative_intensity": null, "raman_active": true, "kinetic_energy": "O 79%, Si 21%", "motion": "stretches Si–O"}, {"frequency_cm-1": 1055, "symmetry": "Eu (⊥ c)", "relative_intensity": 97, "raman_active": false, "kinetic_energy": "O 79%, Si 21%", "motion": "stretches Si–O"}, {"frequency_cm-1": 1056, "symmetry": "B1g", "relative_intensity": null, "raman_active": true, "kinetic_energy": "O 83%, Si 17%", "motion": "stretches Si–O"}, {"frequency_cm-1": 1056, "symmetry": "B1u", "relative_intensity": null, "raman_active": false, "kinetic_energy": "O 83%, Si 17%", "motion": "stretches Si–O"}, {"frequency_cm-1": 1074, "symmetry": "A2g", "relative_intensity": null, "raman_active": false, "kinetic_energy": "O 67%, Si 33%", "motion": "stretches Si–O"}, {"frequency_cm-1": 1079, "symmetry": "A2u (∥ c)", "relative_intensity": 15, "raman_active": false, "kinetic_energy": "O 64%, Si 36%", "motion": "stretches Si–O"}, {"frequency_cm-1": 1089, "symmetry": "A1g", "relative_intensity": null, "raman_active": true, "kinetic_energy": "O 61%, Si 39%", "motion": "stretches Si–O"}, {"frequency_cm-1": 1100, "symmetry": "A1u", "relative_intensity": null, "raman_active": false, "kinetic_energy": "O 61%, Si 39%", "motion": "stretches Si–O"}, {"frequency_cm-1": 1103, "symmetry": "Eu (⊥ c)", "relative_intensity": 0, "raman_active": false, "kinetic_energy": "O 80%, Si 20%", "motion": "stretches Si–O"}, {"frequency_cm-1": 1105, "symmetry": "Eg", "relative_intensity": null, "raman_active": true, "kinetic_energy": "O 80%, Si 20%", "motion": "stretches Si–O"}, {"frequency_cm-1": 1107, "symmetry": "B2g", "relative_intensity": null, "raman_active": true, "kinetic_energy": "O 85%", "motion": "stretches Si–O"}, {"frequency_cm-1": 1107, "symmetry": "B2u", "relative_intensity": null, "raman_active": false, "kinetic_energy": "O 85%, Si 15%", "motion": "stretches Si–O"}, {"frequency_cm-1": 1151, "symmetry": "B1u", "relative_intensity": null, "raman_active": false, "kinetic_energy": "O 85%", "motion": "stretches Si–O"}, {"frequency_cm-1": 1152, "symmetry": "B1g", "relative_intensity": null, "raman_active": true, "kinetic_energy": "O 85%", "motion": "stretches Si–O"}, {"frequency_cm-1": 1168, "symmetry": "Eu (⊥ c)", "relative_intensity": 8, "raman_active": false, "kinetic_energy": "O 84%, Si 16%", "motion": "stretches Si–O"}, {"frequency_cm-1": 1174, "symmetry": "Eg", "relative_intensity": null, "raman_active": true, "kinetic_energy": "O 83%, Si 17%", "motion": "stretches Si–O"}, {"frequency_cm-1": 1201, "symmetry": "A2u (∥ c)", "relative_intensity": 82, "raman_active": false, "kinetic_energy": "O 80%, Si 20%", "motion": "stretches Si–O"}, {"frequency_cm-1": 1291, "symmetry": "A2g", "relative_intensity": null, "raman_active": false, "kinetic_energy": "O 72%, Si 28%", "motion": "stretches Si–O"}]}, "ground_state": {"method": "r²SCAN", "program": "dft", "energy_above_hull_meV_per_atom": 5, "magnetic_order": "ferromagnetic", "kind_of_order_is_decided_in_this_method": false}, "notes_on_the_results": {"notes": ["The second strongest line, at 1055 cm⁻¹, is 97% as strong as the strongest, so a small error could make them change places.", "The Born charges, as means over directions and each element's atoms, are 2.52 for Sr, 1.75 for Cu, 3.37 for Si and −1.78 for O. A line's dipole needn't follow from the mean Born charges, since their principal values run from 0.63 to 2.31 for Cu and from −3.16 to −1.06 for O.", "The remaining notes are on the crystal's structure and ground state.", "The magnetic order is undecided, since the lowest states are too close to rank with confidence.", "Without a U, the gap in r²SCAN of a compound with moments on an open d shell can be several times too narrow."]}, "run_times": {"this_property": ["r²SCAN finite-difference Γ-point phonons with their ground state (64 atoms, 16 k-points, spin-polarised): 43 min on 16 vCPUs (AMD EPYC).", "r²SCAN single point with Berry-phase polarisation, 28 runs (64 atoms, 32 k-points, spin-polarised): 4.7 to 11 min each on 16 vCPUs (AMD EPYC), summing to 3.7 h.", "HSE06 single point (64 atoms, 8 k-points, spin-polarised): 2.3 min on 16 vCPUs (AMD EPYC).", "HSE06 DFPT permittivity and Born charges with their ground state (64 atoms, 8 k-points, spin-polarised): 36 min on 32 vCPUs (AMD EPYC).", "Together these used 91 vCPU-hours."]}}